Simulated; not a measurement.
{"material": "amorphous Zr₇₂Si₂₈ oxide", "nominal_atomic_percent": {"O": 66.67, "Si": 9.33, "Zr": 24.0}, "how_its_cells_were_made": "The learned potential PET-MAD-S 1.6 cooled 6 melts of about 100 atoms (starting temperature 3600 to 4200 K) at 80 to 93 K/ps, with its pressure corrected to DFT's, to 45% of their starting temperature, and then to 300 K in a few ps. VASP, in r²SCAN+rVV10 without spin, then relaxed each glass's atoms and volume at 0 K. Springs kept the hot anions from pairing. So fast a quench leaves more disorder than a real glass has, and the composition may really crystallise or unmix.", "cell": "Number 4 of 6. One cell's values scatter about the glass's.", "atoms_in_the_cell": {"O": 66, "Si": 9, "Zr": 24}, "structure": {"method": "A learned potential's quench, last relaxed in r²SCAN+rVV10 by our DFT code.", "cubic_cell_side_angstrom": 10.738, "positions_angstrom": {"O": [[0.36, 3.8, 6.15], [2.35, 1.26, 6.83], [0.72, 5.2, 3.87], [3.47, 4.88, 10.54], [8.22, 1.78, 1.52], [3.39, 1.76, 1.85], [10.15, 6.31, 5.73], [7.75, 9.18, 6.82], [7.59, 8.28, 2.32], [10.54, 0.95, 7.25], [9.65, 4.12, 2.55], [5.27, 8.34, 7.2], [2.87, 9.72, 5.92], [2.11, 7.27, 4.7], [8.44, 6.99, 7.54], [5.2, 3.34, 5.14], [4.7, 6.17, 4.56], [9.11, 5.69, 9.59], [6.74, 3.25, 3.14], [1.66, 9.95, 0.94], [7.57, 1.13, 6.51], [2.74, 6.89, 7.2], [0.82, 2.06, 1.58], [7.25, 4.27, 7.04], [1.61, 9.57, 3.47], [9.3, 3.42, 0.1], [4.1, 4.2, 2.7], [6.92, 9.89, 9.0], [2.87, 4.63, 5.08], [4.55, 6.83, 1.99], [1.59, 4.63, 1.77], [3.71, 2.29, 10.08], [9.94, 3.62, 8.33], [3.48, 1.09, 4.31], [2.31, 9.78, 8.72], [8.23, 9.7, 4.48], [0.31, 8.9, 5.81], [9.23, 8.44, 0.15], [10.15, 9.24, 8.19], [3.86, 7.27, 9.91], [9.93, 10.5, 1.9], [2.24, 4.34, 7.83], [6.12, 5.86, 8.95], [4.72, 9.99, 10.6], [0.9, 1.59, 4.23], [6.86, 5.7, 1.74], [6.21, 1.4, 10.15], [1.17, 7.63, 10.12], [0.39, 6.17, 7.97], [7.19, 10.13, 0.81], [10.27, 6.43, 1.48], [5.42, 3.28, 8.49], [6.7, 7.7, 10.53], [5.35, 8.71, 4.48], [8.9, 1.73, 4.11], [4.94, 0.49, 6.41], [0.85, 4.67, 10.13], [5.93, 3.78, 0.28], [4.82, 5.25, 6.87], [10.36, 8.01, 3.61], [6.36, 0.86, 3.97], [9.02, 0.72, 9.64], [8.79, 3.96, 5.25], [7.53, 6.78, 4.77], [1.95, 7.34, 2.03], [0.94, 2.09, 9.75]], "Si": [[5.24, 2.68, 9.97], [4.44, 4.74, 5.39], [10.03, 4.38, 9.78], [3.46, 0.55, 5.85], [6.18, 10.55, 10.31], [5.93, 4.66, 7.88], [0.98, 8.45, 4.4], [0.13, 5.22, 2.32], [7.72, 8.54, 0.75]], "Zr": [[3.92, 7.89, 5.86], [2.21, 3.11, 0.38], [2.95, 9.07, 10.4], [1.37, 5.65, 6.12], [1.86, 0.71, 2.74], [10.12, 7.46, 9.18], [2.32, 5.98, 9.18], [0.31, 8.39, 1.62], [6.27, 7.05, 3.25], [1.12, 2.68, 7.8], [7.31, 2.64, 5.18], [5.2, 5.93, 0.27], [8.74, 0.09, 7.86], [10.44, 3.13, 4.28], [9.18, 5.04, 6.99], [1.12, 10.15, 7.24], [6.75, 7.89, 8.37], [6.41, 10.16, 5.53], [7.73, 3.83, 1.54], [8.22, 0.23, 2.9], [9.95, 1.39, 0.46], [4.76, 2.43, 3.19], [2.87, 5.83, 2.99], [8.94, 7.95, 5.46]]}}, "density": {"method": "The volume that VASP's r²SCAN+rVV10 gave after the learned potential's quench.", "known_error": "It was 4% from the measured density (root mean square) in 45 oxide glasses and dense films.", "g_per_cm3": 4.69}, "thermal_conductivity": {"method": "Calculated by the harmonic theory of Allen and Feldman, in r²SCAN+rVV10 without spin, by our plane-wave PAW DFT code. That relaxed the cell's atoms again at its volume, to 0.003 eV/Å, and found its force constants by perturbation theory, at 500 eV and Γ. They were interpolated to 4×4×4 wavevectors, with the long-ranged forces of the Born charges. A mode's diffusivity sums its couplings to the others by the heat flux, and we gave that sum's delta function a Gaussian's standard deviation of 1.2 meV, which is four spacings of the lower half of the modes. The modes have Bose–Einstein statistics, and the structure is frozen at every temperature. Anharmonicity, the long free paths of sound waves, any electrons' heat and a film's interfaces are left out.", "known_error": "It usually reads low, and it failed its check on films. For about 55 bulk oxide glasses at room temperature, it gave a median 0.8 of the measured value, and 0.65 to 1.1 for eight in ten. About a quarter of those were measured as diffusivities, which we multiplied by our own heat capacities. For 19 oxide and nitride films the median was 0.8 too, but that range was 0.5 to 1.6, and it predicted the changes between one laboratory's films no better than assuming none. In–Zn and In–Ga–Zn oxides read 0.45 to 0.75, and no oxide of Hf or Zr could be checked. Other temperatures are nearly unchecked, and the cold values can be much lower still, as Si₃N₄'s was at 100 K.", "at_300_k_w_per_m_k": 0.919, "along_x_y_and_z_at_300_k_w_per_m_k": [0.922, 0.907, 0.929], "by_temperature_w_per_m_k": {"100 K": 0.448, "150 K": 0.631, "200 K": 0.762, "250 K": 0.854, "300 K": 0.919, "400 K": 1.0, "500 K": 1.05, "600 K": 1.08}}, "dielectric_response": {"method": "Perturbation theory in r²SCAN+rVV10 by our DFT code, on a shifted 2×2×2 mesh, with the ions' part from the harmonic modes at Γ. One soft mode can dominate that part in a cell.", "known_error": "These weren't themselves checked against measurements. In 356 oxide cells both constants were a median 2% above those of a method in VASP, whose static constant erred by about 25% against measured oxides. That one was 1.6 to 1.8 times too high for five of nine films with much La or Zr, and only 0.4 to 0.6 of the four highest measured constants, those of Nb₂O₅, SrTa₂O₆, LaLuO₃ and a bismuth borate.", "electronic_dielectric_constant": 4.05, "static_dielectric_constant": 18.4, "mean_born_charges_e": {"O": -2.34, "Si": 3.56, "Zr": 5.11}}, "run_times": ["r²SCAN+rVV10 relaxation, perturbation theory with a field and Allen–Feldman sums in our DFT code (99 atoms): 485 s on 16 vCPUs (AMD EPYC)."]}